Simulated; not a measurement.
{"formula": "Li3LaY2Te6", "space_group": "C2/m", "property": "electric field gradients and quadrupole couplings", "method": {"name": "r²SCAN+rVV10", "program": "dft", "known_error": "In our tests on 74 crystals, 83 quadrupole couplings of various elements lay typically 10% from the measured ones, and within 25% four times in five, though small ones can be far off."}, "notes": ["The gradients are for atoms at rest. Vzz is the tensor's principal value of largest size. A coupling is the size of eQVzz/h, for the isotope's tabulated quadrupole moment Q (Stone, IAEA, INDC(NDS)-0833, 2021). A site's number counts its element's sites in the structure's order.", "Spin–orbit coupling is left out, which can move the gradients at and beside Te. In our tests it moved some heavy elements' by next to nothing, and Bi's in Bi₂Se₃ by over half.", "The remaining notes are on the crystal's structure and ground state.", "The gap in r²SCAN+rVV10 is typically 20 to 30% too narrow, by our tests.", "With spin–orbit coupling a gap in r²SCAN+rVV10 is usually too narrow, so it needn't be nearer the real one than the gap without."], "structure": {"cell": {"a": 7.614, "b": 13.191, "c": 7.471, "beta": 109.82}, "sites": [["Li", "2a", 0, 0, 0], ["Li", "4g", 0, 0.3335, 0], ["La", "2d", 0, 0.5, 0.5], ["Y", "4h", 0, 0.1665, 0.5], ["Te", "4i", 0.2415, 0, 0.7595], ["Te", "8j", 0.2418, 0.1725, 0.2425]], "relaxed_in": "r²SCAN+rVV10", "starting_structure": "a calculated one from the Alexandria database"}, "values": {"sites": {"Li1": {"Vzz_1e21_V_per_m2": -0.037, "asymmetry": 0.27, "isotope": "7Li", "quadrupole_coupling_size_MHz": 0.036, "highest_NQR_line_MHz": 0.018}, "Li2": {"Vzz_1e21_V_per_m2": 0.019, "asymmetry": 0.28, "isotope": "7Li", "quadrupole_coupling_size_MHz": 0.018, "highest_NQR_line_MHz": 0.009}, "La": {"Vzz_1e21_V_per_m2": 0.97, "asymmetry": 0.48, "Vzz_axis": "at 62° to its shortest bond (to Te)", "isotope": "139La", "quadrupole_coupling_size_MHz": 4.83, "highest_NQR_line_MHz": 1.01}, "Y": {"Vzz_1e21_V_per_m2": -0.41, "asymmetry": 0.4}, "Te1": {"Vzz_1e21_V_per_m2": -3.68, "asymmetry": 0.15}, "Te2": {"Vzz_1e21_V_per_m2": -3.58, "asymmetry": 0.34}}}, "ground_state": {"method": "r²SCAN+rVV10", "program": "dft", "energy_above_hull_meV_per_atom": 14, "magnetic_order": "none"}, "run_times": {"this_property": ["r²SCAN+rVV10 single point with electric field gradients (12 atoms, 5×5×5 k-mesh): 6 s on 16 vCPUs (AMD EPYC)."]}}